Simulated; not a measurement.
{"formula": "BaCe2AgS5", "space_group": "I4/mcm", "property": "magnetic ground state among collinear orders", "method": {"name": "r²SCAN", "program": "dft", "known_error": "On compounds of Ce, Yb and the actinides in our tests, it told rightly whether a magnet has a net moment or is an antiferromagnet in 29 of 41, and gave moments to 30 of 43 that have no magnetic order. Its competing phases and elements may have used any of our builds. Put on one zero, their energies agreed within 0.13 meV per atom in nine of ten, but about one magnetic run in fifty ended in another state."}, "notes": ["The moments are spins alone, and a site's is that within a sphere whose radius is about 0.4 of its atom's shortest bond.", "A label such as S1 counts that element's sites, in the structure's order.", "r²SCAN leaves the 4f electron of trivalent Ce at the Fermi level, which can make an insulator a metal. A partly filled 4f shell has several states in r²SCAN, and a calculation can end in one that is up to 0.1 eV per atom above the lowest.", "Beside the open 4f shell of trivalent Ce, Eu or Yb, the gap in r²SCAN usually opens at the 4f levels, and was 4 to 8 times too narrow in our tests on five oxides.", "The moment on Ce is the spin alone, without the orbital moment, which opposes the spin and is usually larger."], "caution": "Some of these results are doubtful; see the notes after them.", "structure": {"cell": {"a": 7.78, "c": 14.22}, "sites": [["Ag", "4b", 0, 0.5, 0.25], ["Ba", "4a", 0, 0, 0.25], ["Ce", "8h", 0.1592, 0.6592, 0], ["S", "4c", 0, 0, 0], ["S", "16l", 0.1559, 0.6559, 0.3746]], "relaxed_in": "r²SCAN", "starting_structure": "a calculated one from the Alexandria database"}, "values": {"magnetic_order": "ferromagnetic", "kind_of_order_is_decided_in_this_method": false, "net_moment_μB_per_formula_unit": 1.0, "magnetisation_T": 0.054, "list_of_orders": [{"order": "spins opposed in none of the Ce–Ce pairs at 3.50 Å, none at 4.14 Å, none at 5.85 Å and all at 7.39 Å", "energy_meV_per_magnetic_atom": -0.2}, {"order": "parallel spins", "energy_meV_per_magnetic_atom": 0}, {"order": "spins opposed in none of the Ce–Ce pairs at 3.50 Å, half at 4.14 Å, all at 5.85 Å and half at 7.39 Å", "energy_meV_per_magnetic_atom": 0.1}, {"order": "spins opposed in none of the Ce–Ce pairs at 3.50 Å, all at 4.14 Å, none at 5.85 Å and all at 7.39 Å", "energy_meV_per_magnetic_atom": 1.0}]}, "ground_state": {"method": "r²SCAN", "program": "dft", "energy_above_hull_meV_per_atom": 30}, "notes_on_the_results": {"notes": ["By their coarse meshes of k-points, the list's energies can be several meV off.", "The magnetic order is undecided, since the lowest states are too close to rank with confidence. One of them has opposed spins and no net moment, and the values are for another. The pairs that S bridges at over 140° are Ce–S–Ce at 5.85 Å (180°).", "No state is clearly lower than this one, of those found from 11 collinear starts. The list's distances and energies, per Ce, are from rougher runs with fewer k-points, on the structure relaxed from parallel spins. With the full k-points, and relaxed only where that promised a gain, the best other state lies 0.2 meV per Ce lower. That is so slight that parallel spins are shown by convention. The list leaves out further states, from +1.1 up."]}}